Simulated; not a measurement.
{"formula": "CaHf4N6", "space_group": "Cmcm", "property": "relaxed structure and formation energy", "method": {"name": "r²SCAN", "program": "dft", "known_error": "On compounds other than oxides and halides in our tests, it missed measured formation enthalpies by 0.06 eV per atom and volumes by 1.6% on average. Its competing phases and elements may have used one too. Put on one zero, their energies agreed within 0.13 meV per atom in nine of ten, but about one magnetic run in fifty ended in another state."}, "notes": ["A learned potential took the relaxation's first steps, and DFT finished it. No distortion of lower symmetry was looked for, except any that an order of spins or orbitals brings, so the crystal may be unstable against one.", "The values with spin–orbit coupling rest on a further run, with no atom moved. All the others leave it out.", "The hull is built from a list of measured and predicted phases of these elements, in the same method. Most of those were relaxed by a learned potential and then loosely by DFT, which in a few left the potential's cell as it was.", "In our tests the cohesive energies of 22 transition metals missed by 0.4 eV per atom on average, and a compound carries its elements' errors in proportion.", "A label such as Hf1 counts that element's sites, in the structure's order.", "The formation energy is relative to fcc Ca, hcp Hf and N₂ molecules.", "Our list of phases has no other structure of this formula, so none was compared."], "structure": {"cell": {"a": 3.177, "b": 10.59, "c": 16.545}, "sites": [["Ca", "4c", 0, 0.1526, 0.25], ["Hf", "8f", 0, 0.103, 0.641], ["Hf", "8f", 0, 0.3683, 0.5484], ["N", "4a", 0, 0, 0], ["N", "4c", 0, 0.8158, 0.25], ["N", "8f", 0, 0.2659, 0.0791], ["N", "8f", 0, 0.4727, 0.6539]], "relaxed_in": "r²SCAN", "before_relaxation": {"source": "a calculated one from the Alexandria database", "space_group": "Cmcm", "cell": {"a": 3.188, "b": 10.624, "c": 16.616}, "sites": [["Ca", "4c", 0, 0.1529, 0.25], ["Hf", "8f", 0, 0.1029, 0.6405], ["Hf", "8f", 0, 0.3683, 0.5481], ["N", "4a", 0, 0, 0], ["N", "4c", 0, 0.816, 0.25], ["N", "8f", 0, 0.2659, 0.079], ["N", "8f", 0, 0.4729, 0.6537]]}}, "values": {"formation_energy_eV_per_atom": -1.866, "energy_above_hull_meV_per_atom": 0, "cohesive_energy_eV_per_atom": 6.98, "band_gap_eV": 1.03, "gap_is_direct": true, "least_direct_gap_eV": 1.03, "density_g_per_cm3": 10.0, "volume_Å3_per_atom": 12.65, "magnetic_order": "none", "formation_energy_with_spin_orbit_eV_per_atom": -1.863, "band_gap_with_spin_orbit_eV": 1.03, "least_direct_gap_with_spin_orbit_eV": 1.03, "dimensions_of_bonding": 3, "is_polar": false, "nearest_neighbours_Å": {"Hf–N": 2.0, "Ca–N": 2.35}, "neighbours": {"Ca": "8 N (2 at 2.35, 4 at 2.61 and 2 at 3.07 Å) [1 more N at 3.57 Å]", "Hf1": "6 N at 2.00 to 2.57 Å, 8 Hf at 3.18 to 3.61 Å and 3 Ca (1 at 3.25 and 2 at 3.53 Å) [HfN₆ octahedron, uneven bonds, angles 79 to 101°]", "Hf2": "6 N at 2.07 to 2.37 Å and 10 Hf at 3.18 to 3.52 Å [HfN₆ octahedron, uneven bonds, angles 85 to 99°]", "N1": "6 Hf (4 at 2.26 and 2 at 2.57 Å)", "N2": "2 Hf at 2.00 Å (129° apart) and 2 Ca at 2.35 Å", "N3": "5 Hf (2 at 2.19, 2 at 2.34 and 1 at 2.37 Å) and 1 Ca at 3.07 Å", "N4": "3 Hf (1 at 2.07 and 2 at 2.11 Å) and 2 Ca at 2.61 Å"}, "shortest_distances_of_other_pairs_Å": {"Ca–Ca": 3.18}, "lowest_mixture_of_other_formulas": [{"formula": "Hf3N4", "space_group": "Pnma", "share_of_atoms": 0.636, "formation_energy_eV_per_atom": -1.873, "structure_is_from": "the Materials Project"}, {"formula": "CaHfN2", "space_group": "R-3m", "share_of_atoms": 0.364, "formation_energy_eV_per_atom": -1.818, "structure_is_from": "the Materials Project"}], "energy_above_that_mixture_meV_per_atom": -13}, "notes_on_the_results": {"notes": ["Through its 8 N, Ca shares faces with 2 Ca, edges with 10 Hf, and corners with 6 Hf. Through its 6 N, Hf1 shares edges with 3 Ca and 7 Hf, and corners with 2 Ca and 4 Hf (Hf–N–Hf 129 to 180°). Through its 6 N, Hf2 shares edges with 2 Ca and 10 Hf, and corners with 1 Ca and 4 Hf (Hf–N–Hf 168 to 180°).", "The relaxed crystal is itself among the listed phases, one from Alexandria.", "No moments survive from a start with parallel spins.", "The band gap is direct, at the zone-boundary point k = (0, 1, 0). Here k is in the reciprocal axes of the conventional cell.", "At its size, the gap in r²SCAN is typically 20 to 40% too narrow, by our tests, and can be under half the real one."]}, "run_times": {"relaxation_and_ground_state": ["The learned potential PET-MAD, first guess at the structure, which DFT may not use (22 atoms): 12 s on 4 vCPUs (Intel Xeon).", "r²SCAN single point, 2 runs (22 atoms): 12 s (24 k-points) and 31 s (40 k-points, spin-polarised) on 4 vCPUs (AMD EPYC).", "r²SCAN single point (22 atoms, 160 k-points): 16 s on 16 vCPUs (Intel Xeon).", "r²SCAN relaxation (22 atoms, 96 k-points, 6 steps): 21 s on 16 vCPUs (AMD EPYC).", "r²SCAN single point with band energies (22 atoms, 40 k-points, bands at 62 k-points): 21 s on 16 vCPUs (AMD EPYC).", "r²SCAN single point with band energies (22 atoms, 40 k-points, bands at 11 k-points): 25 s on 4 vCPUs (AMD EPYC).", "r²SCAN+SOC single point with band energies (22 atoms, 24 k-points, bands at 11 k-points): 13 s on 16 vCPUs (AMD EPYC).", "Together these used 24 vCPU-minutes."]}}